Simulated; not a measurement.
{"formula": "BaIn2Se2S2", "space_group": "Cccm", "property": "Seebeck coefficient against doping and temperature", "of": {"carriers": "electrons"}, "method": {"name": "Boltzmann equation at a constant relaxation time, on r²SCAN's bands with spin–orbit coupling and without rVV10", "program": "The DFT code and BoltzTraP2 26.3.1", "known_error": "In our only tests with gaps over 1 eV in r²SCAN, on three oxides and TiCoSb, whose gaps reach 2.2 eV, it fell short of all 14 measured coefficients, typically by a third. Our checks add no k-points between the lines that a note describes, so a value can occasionally be off by several times what they show, above all where many bands cross near an edge, as in a supercell."}, "notes": ["Each mass is that of one parabolic band with as many electrons and the same conductivity or Seebeck coefficient.", "The values without an axis are for grains of all orientations side by side.", "While one sign of carrier conducts, the coefficient depends on how the relaxation time changes with energy, and not on its length. The second set of values has scattering in proportion to the density of states, which in doped crystals missed measurements by more, nearly always falling short, and sometimes had the wrong sign.", "Doping only moves the Fermi level in the static crystal's bands, which is crude at 10²¹ per cm³. Phonon drag and polarons are left out, and whether the crystal can be so doped or so heated isn't calculated.", "The remaining notes are on the crystal's structure and ground state.", "The gap in r²SCAN+rVV10 is typically 20 to 30% too narrow, by our tests."], "structure": {"cell": {"a": 6.68, "b": 11.146, "c": 11.118}, "sites": [["Ba", "4a", 0, 0, 0.25], ["In", "8l", 0.0035, 0.2711, 0], ["Se", "8k", 0.25, 0.25, 0.3236], ["S", "8l", 0.2212, 0.0834, 0]], "relaxed_in": "r²SCAN+rVV10", "starting_structure": "a calculated one, made by putting other elements into a structure from the Materials Project or the Crystallography Open Database and relaxing it with the learned potential PET-OMat"}, "values": {"net_doping_per_cm3": [1e+18, 1e+19, 1e+20, 1e+21], "seebeck_coefficient_microvolt_per_K": {"300 K": [-370, -199, -118, -26], "600 K": [-544, -354, -195, -64], "900 K": [-631, -435, -251, -100]}, "seebeck_coefficient_with_scattering_by_density_of_states_microvolt_per_K": {"300 K": [-290, -106, -4, 17], "600 K": [-404, -212, -62, 2], "900 K": [-491, -295, -121, -17]}, "seebeck_coefficient_by_axis_microvolt_per_K": {"a": {"300 K": [-379, -210, -129, -21], "600 K": [-560, -369, -205, -60], "900 K": [-641, -444, -257, -98]}, "b": {"300 K": [-354, -178, -78, -49], "600 K": [-496, -305, -150, -82], "900 K": [-591, -395, -219, -107]}, "c": {"300 K": [-368, -196, -114, -31], "600 K": [-540, -349, -192, -68], "900 K": [-629, -433, -250, -102]}}, "conductivity_over_relaxation_time_1e18_per_ohm_m_s": {"300 K": [0.09, 0.85, 6.6, 42], "600 K": [0.068, 0.66, 5.8, 37], "900 K": [0.052, 0.52, 4.8, 33]}, "conductivity_over_relaxation_time_by_axis_1e18_per_ohm_m_s": {"a": {"300 K": [0.14, 1.3, 12, 83], "600 K": [0.12, 1.2, 11, 73], "900 K": [0.096, 0.96, 9.1, 64]}, "b": {"300 K": [0.057, 0.52, 3.0, 10], "600 K": [0.033, 0.31, 2.2, 10], "900 K": [0.02, 0.2, 1.7, 9.6]}, "c": {"300 K": [0.073, 0.69, 5.1, 32], "600 K": [0.053, 0.52, 4.5, 29], "900 K": [0.041, 0.4, 3.7, 26]}}, "fermi_level_above_the_conduction_band_bottom_eV": {"300 K": [-0.04, 0.03, 0.14, 0.35], "600 K": [-0.16, -0.04, 0.1, 0.32], "900 K": [-0.33, -0.15, 0.04, 0.29]}, "conductivity_mass_in_electron_masses": {"300 K": [0.31, 0.33, 0.43, 0.67], "600 K": [0.42, 0.43, 0.48, 0.75], "900 K": [0.54, 0.54, 0.58, 0.85]}, "seebeck_mass_in_electron_masses": {"300 K": [0.38, 0.44, 0.95, 0.86], "600 K": [0.74, 0.78, 0.99, 1.1], "900 K": [0.97, 0.98, 1.1, 1.2]}, "highest_power_factor_over_relaxation_time_1e10_W_per_m_K2_s": {"300 K": 10, "600 K": 26, "900 K": 39}, "doping_at_that_power_factor_per_cm3": {"300 K": 2e+20, "600 K": 3e+20, "900 K": 4e+20}, "seebeck_coefficient_at_that_power_factor_microvolt_per_K": {"300 K": -90, "600 K": -139, "900 K": -157}, "with_a_coefficient_of_at_least_100_microvolt_per_K": {"highest_power_factor_over_relaxation_time_1e10_W_per_m_K2_s": {"300 K": 10}, "doping_at_that_power_factor_per_cm3": {"300 K": 2e+20}, "seebeck_coefficient_at_that_power_factor_microvolt_per_K": {"300 K": -100}}, "gap_of_these_bands_eV": 2.49}, "ground_state": {"method": "r²SCAN+rVV10", "program": "dft", "energy_above_hull_meV_per_atom": 13, "magnetic_order": "none"}, "notes_on_the_results": {"notes": ["The bands have a gap of 2.49 eV, against a gap of 2.55 eV without spin–orbit coupling.", "Within 0.3 eV of their bottom, the conduction bands have minima at Γ (one valley) and at a point near k = (0.51, 0.01, 0) (2 valleys, 0.11 eV higher). Here k is in the reciprocal axes of the conventional cell. Valleys with a barrier of under 15 meV between them count as one. Where two bands cross, the interpolation can make the crossing look like a valley.", "The sums count the calculated bands' states within 1.2 eV of the band edges, with BoltzTraP2's limit on the Fermi function's argument (fd._FD_XMAX) set to 60. For the second set, our script finds the mean squared velocity at each energy in bins of 0.005 meV, on up to eight randomly shifted k-meshes.", "BoltzTraP2 interpolated the bands from 365 k-points that symmetry leaves distinct, and misses further points near the edges by about 1 meV. The crystal's lattice planes lie up to 11.1 Å apart, so each k-point near a band edge was put on a line of 12 across the zone, at right angles to those planes. As a check, the sums were repeated with lines of half as many, and with a Fourier series that is smoother from one line to the next, each time with other random shifts. That changes the given tables of Seebeck coefficients and conductivities by 3% or less, with a coefficient's size taken as at least 86 μV/K and at most 500.", "The highest power factor is sought among the dopings of 10¹⁷ to 10²¹ per cm³ that give the coefficient the carriers' own sign, and leave the Fermi level within 0.5 eV of the gap. At 300 K its coefficient is under 100 μV/K in size, so the carriers' own conduction of heat would leave a poor thermoelectric."]}, "run_times": {"this_property": ["r²SCAN single point, 2 runs (14 atoms): 12 s (24 k-points) and 22 s (108 k-points) on 4 vCPUs (AMD EPYC).", "r²SCAN single point with band energies (14 atoms, 24 k-points, bands at 44 k-points): 10 s on 16 vCPUs (AMD EPYC).", "r²SCAN single point with band energies (14 atoms, 24 k-points, bands at 9 k-points): 21 s on 4 vCPUs (AMD EPYC).", "r²SCAN+SOC single point with band energies, 3 runs (14 atoms, 24 k-points): from 12 s (bands at 26 k-points) to 58 s (bands at 90 k-points) on 16 vCPUs, summing to 92 s.", "r²SCAN+SOC single point with band energies (14 atoms, 24 k-points, bands at 215 k-points): 97 s on 16 vCPUs (Intel Xeon).", "BoltzTraP2, band interpolation and Boltzmann transport, 3 runs (14 atoms, 15 bands): from 22 s (365 irreducible k-points) to 30 s (268 irreducible k-points) on 4 vCPUs (AMD EPYC), summing to 80 s.", "BoltzTraP2, band interpolation and search for valleys (14 atoms, 15 bands, 156 irreducible k-points): 2 s on 4 vCPUs (Intel Xeon).", "Together these used 62 vCPU-minutes."]}}